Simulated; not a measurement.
{"formula": "Rh2IrPt", "space_group": "Pmmm", "property": "plasma frequency and Fermi velocity", "method": {"name": "r²SCAN", "program": "The DFT code and BoltzTraP2 26.3.1", "known_error": "In our tests on 28 metals, its plasma frequencies missed the measured ones by 13% in the median and were mostly too high, most of all in the magnets Fe and FeSn, at 1.7 and 2.6 times the measured."}, "notes": ["BoltzTraP2 interpolated the bands from 3825 irreducible k-points. The sums over the Fermi surface are at 300 K, without spin–orbit coupling. The plasma frequency is Drude's, unscreened. All electrons are taken to have one mean free path λ, which isn't calculated. Correlations that make electrons heavier are left out."], "structure": {"cell": {"a": 2.716, "b": 3.838, "c": 5.451}, "sites": [["Rh", "2q", 0, 0, 0.2425], ["Ir", "1f", 0.5, 0.5, 0], ["Pt", "1h", 0.5, 0.5, 0.5]], "relaxed_in": "r²SCAN", "starting_structure": "a calculated one from the Alexandria database"}, "values": {"plasma_frequency_eV": 7.92, "rms_fermi_velocity_1e5_m_per_s": 5.61, "resistivity_times_mean_free_path_1e-16_ohm_m2": 4.72, "lowest_plasma_frequency_eV": 7.21, "highest_plasma_frequency_eV": 8.4, "resistivity_times_mean_free_path_along_best_axis_1e-16_ohm_m2": 4.4, "resistivity_times_mean_free_path_along_worst_axis_1e-16_ohm_m2": 5.47}, "ground_state": {"method": "r²SCAN", "program": "dft", "energy_above_hull_meV_per_atom": 19, "magnetic_order": "none"}, "notes_on_the_results": {"notes": ["The plasma frequency is 8.40 eV along c, 8.11 along a and 7.21 along b, with a root mean square of 7.92. On their own k-mesh, these sums have 1.09 states per eV and atom at the Fermi level.", "The resistivity times λ is 4.40 × 10⁻¹⁶ Ω m² along a, 4.44 along c and 5.47 along b, with a harmonic mean of 4.72.", "The remaining notes are on the crystal's structure and ground state.", "The crystal lies 19 meV per atom above another structure of this formula, one from our own calculations in space group P4/mmm."]}, "run_times": {"this_property": ["r²SCAN single point with band energies, 5 runs (4 atoms, 700 k-points): from 14 s (bands at 220 k-points) to 24 s (bands at 320 k-points) on 4 vCPUs (Intel Xeon), summing to 95 s.", "r²SCAN single point with band energies, 4 runs (4 atoms, 700 k-points): from 8 s (bands at 1,275 k-points) to 12 s (bands at 1,404 k-points) on 16 vCPUs (Intel Xeon), summing to 40 s.", "BoltzTraP2, band interpolation and Boltzmann transport, 3 runs (4 atoms): from 8 s (9 bands, 220 irreducible k-points) to 16 s (9 bands, 1,404 irreducible k-points) on 4 vCPUs (AMD EPYC), summing to 35 s.", "BoltzTraP2, band interpolation and Boltzmann transport (4 atoms, 9 bands, 3,825 irreducible k-points): 55 s on 32 vCPUs (AMD EPYC).", "Together these used 49 vCPU-minutes."]}}